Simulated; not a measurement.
{"formula": "LiMo2SbO8", "space_group": "C2/c", "property": "spin–orbit splittings at the band edges", "method": {"name": "r²SCAN with spin–orbit coupling", "program": "dft", "known_error": "In our tests on 11 semiconductors with no atom heavier than tellurium, r²SCAN's split-off energies were typically 5% under the measured ones (in Carrier and Wei, arXiv:cond-mat/0403409), while its gaps are usually too narrow, and its spin splittings have had only one test against measurement (Sakano et al., arXiv:1205.3005)."}, "notes": ["The bands, and so the gap, were made self-consistent with spin–orbit coupling, with no atom moved.", "The crystal has an inversion, which with time reversal keeps every level twofold, so no band's spins are split.", "Coordinates of k are in the reciprocal axes of the conventional cell.", "The remaining notes are on the crystal's structure and ground state.", "The gap in r²SCAN is typically 20 to 30% too narrow, by our tests."], "values": {"r²SCAN_gap_without_the_coupling_eV": 2.09, "r²SCAN_gap_with_the_coupling_eV": 2.07, "valence_top_at": "Γ", "conduction_bottom_at": "near k = (0.08, 0.28, −0.01)", "valence_spin_splitting_meV": 0, "valence_spin_splitting_coefficient_α_eV_Å": 0, "conduction_spin_splitting_meV": 0, "conduction_spin_splitting_coefficient_α_eV_Å": 0}, "structure": {"cell": {"a": 21.672, "b": 4.943, "c": 5.56, "beta": 100.37}, "sites": [["Li", "4c", 0.25, 0.25, 0], ["Mo", "8f", 0.1387, 0.2481, 0.2825], ["Sb", "4e", 0, 0.69, 0.25], ["O", "8f", 0.0526, 0.4097, 0.1175], ["O", "8f", 0.1048, 0.0454, 0.487], ["O", "8f", 0.1612, 0.4542, 0.9551], ["O", "8f", 0.2102, 0.0931, 0.2811]], "relaxed_in": "r²SCAN", "starting_structure": "a calculated one from the Materials Project"}, "ground_state": {"method": "r²SCAN", "program": "dft", "energy_above_hull_meV_per_atom": 6, "magnetic_order": "none"}, "notes_on_the_results": {"notes": ["Without the coupling, neither edge is a threefold level that lies clear of the other bands, so no split-off energy is given."]}, "run_times": {"this_property": ["r²SCAN+SOC single point with band energies (24 atoms, 36 k-points, with a search for the band edges over many further k-points): 20 s on 16 vCPUs (AMD EPYC)."]}}